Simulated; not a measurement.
{"formula": "Ca2LaSc", "space_group": "P4mm", "property": "optical response and colour of a metal", "method": {"name": "r²SCAN", "program": "dft", "known_error": "In our tests on 21 metals, its reflectance near 633 nm missed the measured one by 4 percentage points in the median, but by 19 to 28 in copper, TiN and AuAl₂, and in an earlier test by 38 in VN."}, "notes": ["The spectrum is that of independent particles, without local fields or spin–orbit coupling. The free electrons' damping isn't calculated, but taken as 0.1 eV. The transitions between bands are smeared by 0.1 eV, and their lifetimes, which would smooth peaks and dips, are left out.", "A reflectance is a flat surface's at normal incidence, and the colour is that of its mirror reflection in daylight. They and ε are means over polarisations. The film is free-standing and has that mean ε, and the sunlight is AM1.5G. The sphere is far smaller than the wavelength, and a value for a range is a mean over photon energy.", "These are the figures of the magnetic order that is given, and can change much with that order. The plasma energy and colour can be far off if the moments are false. r²SCAN misplaces the f levels of La, so the transitions from or to them are unreliable.", "The lowest plasmon is taken as the first energy at which ε₁ rises through zero with an ε₂ under 2, or under 5 if that zero is sharp. The strongest peak of energy loss can lie far higher. Over 8 eV ε₁ often grazes zero, so the plasmon can be many eV wide, and another zero could have counted. Its energy hasn't been tested against measurement."], "caution": "The crystal's structure or ground state is in some doubt; see the notes after the results.", "structure": {"cell": {"a": 3.849, "c": 9.931}, "sites": [["Ca", "1a", 0, 0, 0], ["Ca", "1b", 0.5, 0.5, 0.287], ["La", "1a", 0, 0, 0.5716], ["Sc", "1b", 0.5, 0.5, 0.7745]], "relaxed_in": "r²SCAN", "starting_structure": "a calculated one from the Alexandria database"}, "values": {"unscreened_plasma_energy_of_free_electrons_eV": 1.85, "polarisation_of_plasmon_and_onset": "none, as they are those of the mean ε", "lowest_plasmon_eV": 9.64, "interband_onset_eV": null, "reflectance_percent": {"450 nm": 57, "550 nm": 63, "633 nm": 65, "650 nm": 66}, "permittivity_at_633_nm": {"ε1": -9.0, "ε2": 12}, "interband_ε2": {"0.5 eV": 87, "0.75 eV": 52, "1 eV": 43, "1.25 eV": 35, "1.5 eV": 20, "2 eV": 12, "3 eV": 4.9, "5 eV": 2.6}, "plasmonic_quality_−ε1/ε2_at_633_nm": 0.76, "colour_CIELAB": {"L*": 84, "a*": -1, "b*": 5, "C*": 5}, "sunlight_absorbed_by_an_opaque_piece_percent": 34, "daylight_through_a_10_nm_film_percent": 38, "width_of_hyperbolic_range_eV": 0.0, "absorption_of_a_small_sphere_in_water_um2_per_um3": {"400 to 700 nm": 33, "700 to 1350 nm": 5.0}, "mean_interband_ε2_from_800_to_2500_nm": 44}, "ground_state": {"method": "r²SCAN", "program": "dft", "energy_above_hull_meV_per_atom": 94, "magnetic_order": "ferromagnetic", "kind_of_order_is_decided_in_this_method": false}, "notes_on_the_results": {"notes": ["The mean ε₁ first rises through zero at 0.12 eV, but with an ε₂ of 183 that is too damped to count as a plasmon. The lowest zero that is sharp, or has little loss, is the plasmon at 9.64 eV. By axis, the lowest plasmons are: 5.57 eV (a zero at 0.12 eV is too damped) across c and none under 8 eV (a zero at 0.12 eV is too damped) along c.", "Up to 8 eV, the mean ε₂ of the transitions between bands has a local peak of 3.5 at 6.4 eV. It is already over 1 at 0.3 eV, the lowest energy that is looked at, so no onset is given. A clear window, in which it stays under 1 just above the plasmon, is looked for only where the plasmon lies under 5 eV.", "Between 0.5 and 5 eV, a small sphere of it in water absorbs with its most prominent peak at 4.12 eV, where its cross-section for each volume is 126 μm² per μm³ and ε is −2.3 + 2.3i. The sphere's plasmon needs ε₁ near −3.5 and a small ε₂.", "From 0.49 eV to 0.91 eV, ε₁ is negative for one polarisation and positive for another, and that is the widest of several such stretches. But to count as hyperbolic it has to be larger in size than ε₂ in both, and no such range is 0.05 eV wide. Within that stretch it comes nearest at 0.76 eV, where ε is 4.0 + 52i across c and −23 + 51i along c.", "The remaining notes are on the crystal's structure and ground state.", "The magnetic order is undecided, since the lowest states are too close to rank with confidence. DFT often gives a metal weak moments that the real one lacks, so this one's may not be real."]}, "run_times": {"this_property": ["r²SCAN single point with independent-particle optics (4 atoms, 1,440 k-points, 720-point k-mesh for the optics, 89 bands, k·p interpolation between the k-points, spin-polarised): 2.3 min on 4 vCPUs (AMD EPYC)."]}}